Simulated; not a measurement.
{"formula": "Li3CeNp2S6", "space_group": "C2/m", "property": "effective masses", "method": {"name": "r²SCAN without spin–orbit coupling or phonons, as the bare bands' conductivity masses, averaged over each edge's carriers at 300 K", "program": "The DFT code and BoltzTraP2 26.3.1"}, "notes": ["A carrier's mass is the harmonic mean over directions.", "The distance to the next band is the least at one k-point, among the states within 0.1 eV of the edge.", "A density-of-states mass is that of one band with both spins which would hold as many carriers.", "The moments are held in their order, which a real crystal may have lost at 300 K. Another order, even of nearly the same energy, can halve or double a heavy mass.", "Values are capped at 50 mₑ. A heavier mass is only rough, and the interpolation's noise can make it far too light.", "In reality an actinide's 5f bands are much changed by spin–orbit coupling and by correlation, which are left out, so the figures for any edge that is made of them are only a rough guide.", "Coordinates of k are in the reciprocal axes of the conventional cell.", "The remaining notes are on the crystal's structure and ground state.", "r²SCAN leaves the 4f electron of trivalent Ce at the Fermi level, which can make an insulator a metal. A partly filled 4f shell has several states in r²SCAN, and a calculation can end in one that is up to 0.1 eV per atom above the lowest.", "A partly filled 5f shell has several states in r²SCAN, and a calculation can end in one that is up to 0.1 eV per atom above the lowest, with another gap and another ranking of the magnetic orders.", "The ground state's moments on neptunium are the spins alone, without the orbital moments that spin–orbit coupling brings. The real moments on neptunium, and their order, may be quite different, or they may vanish.", "r²SCAN puts the filled 5f levels of neptunium too high and the empty ones too low, so the real gap may be much wider than r²SCAN's.", "r²SCAN can choose the wrong magnetic order, or give one to a crystal that really has none."], "caution": "Some of these results are doubtful; see the notes after them.", "values": {"electron_mass_mₑ": 0.43, "electron_masses_by_direction_mₑ": {"along b": 0.38, "along a": 0.39, "normal to the ab plane": 0.59}, "electron_density_of_states_mass_mₑ": 0.64, "effective_density_of_conduction_states_at_300_K_per_cm3": 1.3e+19, "conduction_bottom_at": "zone-boundary point k = (0, 1, 0)", "distance_to_the_next_conduction_band_of_its_spin_eV": 0.43, "distance_to_the_conduction_bottom_of_the_other_spin_eV": 0.49, "hole_mass_mₑ": "over 50", "hole_masses_by_direction_mₑ": {"at 18° from c": "over 50", "along b": "over 50", "at 18° from the normal to the bc plane": "over 50"}, "hole_density_of_states_mass_mₑ": 20, "effective_density_of_valence_states_at_300_K_per_cm3": 2.2e+21, "valence_top_at": "Γ", "distance_to_the_next_valence_band_of_its_spin_eV": 0.29, "distance_to_the_valence_top_of_the_other_spin_eV": 2.23}, "structure": {"cell": {"a": 7.02, "b": 12.164, "c": 6.609, "beta": 110.68}, "sites": [["Li", "2a", 0, 0, 0], ["Li", "4g", 0, 0.3295, 0], ["Ce", "2d", 0, 0.5, 0.5], ["Np", "4h", 0, 0.1664, 0.5], ["S", "4i", 0.2469, 0, 0.7548], ["S", "8j", 0.2468, 0.1689, 0.2462]], "relaxed_in": "r²SCAN", "starting_structure": "a calculated one from the Alexandria database"}, "ground_state": {"method": "r²SCAN", "program": "dft", "energy_above_hull_meV_per_atom": 30, "magnetic_order": "ferromagnetic"}, "notes_on_the_results": {"notes": ["The valence band comes within 0.02 eV of its top at the zone-boundary point k = (0, 1, 0) too.", "Holes, whose edge lies at Γ: 140 mₑ at 18° from c, 250 along b and 300 at 18° from the normal to the bc plane, with a harmonic mean of 200. Their band comes within 0.02 eV of that edge at the zone-boundary point k = (0, 1, 0), where the gap counts as direct. Their density-of-states mass, that of one band with both spins which would hold as many carriers as all their valleys do, is 19.7 mₑ. At the edge's own wavevector, the next band of its spin lies 0.29 eV lower. Among the states within 0.1 eV of the edge, that vertical distance is no smaller. The other spin's edge lies about 2.23 eV lower.", "HSE06 puts a band edge in another valley, so the masses may differ from these.", "The gap of these bands, 0.34 eV, is well under HSE06's, 1.29, so their edges may be other states than the real ones, or have other shapes.", "The conduction band may be cerium's 4f, which r²SCAN misplaces."], "on_the_method": {"known_error": "We have no test on magnets or on bands as narrow as its holes', whose masses depend strongly on the functional, and whose real carriers often hop as small polarons."}}, "run_times": {"this_property": ["r²SCAN single point with band energies, 6 runs (12 atoms, 192 k-points, spin-polarised): from 95 s (bands at 76 k-points) to 9.1 min (bands at 320 k-points) on 16 vCPUs (Intel Xeon), summing to 33 min.", "BoltzTraP2, band interpolation and Boltzmann transport (12 atoms, 7 bands, 532 irreducible k-points): 7 s on 4 vCPUs (AMD EPYC).", "Together these used 8.7 vCPU-hours."]}}